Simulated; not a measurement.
{"formula": "Au2PdSn", "space_group": "F-43m", "property": "optical response and colour of a metal", "method": {"name": "r²SCAN", "program": "dft", "known_error": "In our tests on 21 metals, its reflectance near 633 nm missed the measured one by 4 percentage points in the median, but by 19 to 28 in copper, TiN and AuAl₂, and in an earlier test by 38 in VN."}, "notes": ["The spectrum is that of independent particles, without local fields or spin–orbit coupling. The free electrons' damping isn't calculated, but taken as 0.1 eV. The transitions between bands are smeared by 0.1 eV, and their lifetimes, which would smooth peaks and dips, are left out.", "A reflectance is a flat surface's at normal incidence, and the colour is that of its mirror reflection in daylight. They and ε are means over polarisations. The film is free-standing and has that mean ε, and the sunlight is AM1.5G. The sphere is far smaller than the wavelength, and a value for a range is a mean over photon energy. The dip is the lowest clear local minimum from 390 to 750 nm, and its place is only rough.", "r²SCAN puts the filled d bands of Au too high, so any transitions from them begin too low, in a true metal by some tenths of an eV.", "The lowest plasmon is taken as the first energy at which ε₁ rises through zero with an ε₂ under 2, or under 5 if that zero is sharp. The strongest peak of energy loss can lie far higher. Over 8 eV ε₁ often grazes zero, so the plasmon can be many eV wide, and another zero could have counted. Its energy hasn't been tested against measurement."], "structure": {"cell": {"a": 6.601}, "sites": [["Au", "4a", 0, 0, 0], ["Au", "4c", 0.25, 0.25, 0.25], ["Pd", "4b", 0.5, 0.5, 0.5], ["Sn", "4d", 0.75, 0.75, 0.75]], "relaxed_in": "r²SCAN", "starting_structure": "a calculated one from the Open Quantum Materials Database"}, "values": {"unscreened_plasma_energy_of_free_electrons_eV": 7.16, "lowest_plasmon_eV": 11.26, "interband_onset_eV": null, "reflectance_percent": {"450 nm": 54, "550 nm": 53, "633 nm": 49, "650 nm": 49}, "permittivity_at_633_nm": {"ε1": -1.1, "ε2": 14}, "dip_in_reflectance": {"wavelength_nm": 660, "reflectance_percent": 49}, "interband_ε2": {"0.5 eV": 74, "0.75 eV": 31, "1 eV": 20, "1.25 eV": 15, "1.5 eV": 7.2, "2 eV": 14, "3 eV": 12, "5 eV": 6.6}, "plasmonic_quality_−ε1/ε2_at_633_nm": 0.08, "colour_CIELAB": {"L*": 77, "a*": -3, "b*": -1, "C*": 3}, "sunlight_absorbed_by_an_opaque_piece_percent": 32, "daylight_through_a_10_nm_film_percent": 28, "absorption_of_a_small_sphere_in_water_um2_per_um3": {"400 to 700 nm": 19, "700 to 1350 nm": 5.7}, "mean_interband_ε2_from_800_to_2500_nm": 25}, "ground_state": {"method": "r²SCAN", "program": "dft", "energy_above_hull_meV_per_atom": 103, "magnetic_order": "none"}, "notes_on_the_results": {"notes": ["The mean ε₁ first rises through zero at 4.25 eV, but with an ε₂ of 7.3 that is too damped to count as a plasmon. The lowest zero that is sharp, or has little loss, is the plasmon at 11.26 eV.", "Up to 8 eV, the mean ε₂ of the transitions between bands has local peaks of 84 at 0.4 eV, 16 at 2.3 eV and 10 at 4.6 eV. It is already over 1 at 0.3 eV, the lowest energy that is looked at, so no onset is given. A clear window, in which it stays under 1 just above the plasmon, is looked for only where the plasmon lies under 5 eV.", "Between 0.5 and 5 eV, a small sphere of it in water absorbs with its most prominent peak at 3.92 eV, where its cross-section for each volume is 62 μm² per μm³ and ε is −2.5 + 6.7i. By 5 eV that cross-section has risen further, to 78. The sphere's plasmon needs ε₁ near −3.5 and a small ε₂."]}, "run_times": {"this_property": ["r²SCAN single point with independent-particle optics (4 atoms, 9×9×9 k-mesh, 63 bands, k·p interpolation between the k-points): 21 s on 4 vCPUs (Intel Xeon)."]}}